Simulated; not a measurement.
{"formula": "CsCuCdO2", "space_group": "P2/c", "property": "refractive index and optical absorption", "method": {"name": "r²SCAN by independent particles, moved to HSE06's gap, without excitons, local fields, phonons or spin–orbit coupling", "program": "dft", "known_error": "In our tests on 54 crystals with direct gaps over 1.2 eV, it missed the refractive index measured below the gap by 3% on average, while Abbe numbers were about a quarter too high, and absorption near the edge was often only half the measured."}, "notes": ["The onsets share the error of HSE06's gap. In our tests on 80 compounds of Cu or Ag, HSE06 missed the measured gap by 0.35 eV on average, and was usually too narrow.", "The remaining notes are on the crystal's structure and ground state.", "r²SCAN binds monovalent Cu in oxides too weakly against divalent Cu and the metal, by about 0.1 eV for each Cu atom in our test against measurement. So it makes Cu₂O unstable against CuO and Cu, though the real one is stable.", "r²SCAN puts Cu's and Ag's filled d levels too high, so such a compound's gap is typically 0.8 to 1.5 eV too narrow, and can close."], "values": {"refractive_index_at_long_wavelengths": 2.01, "electronic_permittivity": 4.02, "refractive_index_at_589_nm": 2.09, "refractive_index_at_589_nm_by_polarisation": {"nearly perpendicular to the bc plane": 2.01, "along b": 2.07, "at 6° from c": 2.19}, "birefringence_at_long_wavelengths": 0.147, "birefringence_at_589_nm": 0.185, "abbe_number": 15, "onset_of_direct_absorption_at_1_per_μm_eV": 3.24, "onset_above_band_gap_eV": 0.43, "onset_of_direct_absorption_at_10_per_μm_eV": 3.8, "direct_absorption_at_589_nm_per_μm": 0, "efficiency_of_an_ideal_solar_cell_0.5_μm_thick_by_direct_absorption_percent": 2.5}, "structure": {"cell": {"a": 6.667, "b": 4.732, "c": 6.463, "beta": 104.16}, "sites": [["Cs", "2e", 0, 0.2701, 0.25], ["Cu", "2b", 0.5, 0.5, 0], ["Cd", "2f", 0.5, 0.9794, 0.25], ["O", "4g", 0.3125, 0.2141, 0.9618]], "relaxed_in": "r²SCAN", "starting_structure": "a calculated one from the Alexandria database"}, "ground_state": {"method": "r²SCAN", "program": "dft", "energy_above_hull_meV_per_atom": 46, "magnetic_order": "none"}, "notes_on_the_results": {"notes": ["Every transition is moved up by 0.94 eV, which makes the least direct gap 3.02 eV, as in HSE06. The band gap in HSE06 is 2.81 eV, and without phonons nothing is absorbed between the two.", "The transition across r²SCAN's least direct gap, at Γ, is forbidden or nearly so: its Kane energy 2|p|²/m is under 0.01 eV. The first transition at that point whose mean Kane energy is 1 eV or more lies 1.38 eV higher.", "Some polarisation reaches 1 per μm at 3.15 eV, and at 3.42 eV all of them do, a spread of 0.28 eV. The first polarisation lies along a and the last along b, 90° apart.", "Up to 10 eV, the mean ε₂, smoothed by 0.1 eV, has peaks of 1.2 at 3.8 eV and 6.3 at 4.8 eV.", "Sunlight (AM1.5G) offers 3.0 mA/cm² above the band gap of 2.81 eV, of which a film 500 nm thick on a mirror, with no reflection at its front, absorbs 1.1 by direct transitions. With only the radiative loss of a perfect absorber with that gap, a film's efficiency would be 2.5%."]}, "run_times": {"this_property": ["HSE06 single point with band energies (10 atoms, 48 k-points, bands at 6 k-points): 27 s on 16 vCPUs (Intel Xeon).", "r²SCAN single point with independent-particle optics (10 atoms, 90 k-points, 99 bands, k·p interpolation between the k-points): 79 s on 4 vCPUs (Intel Xeon).", "r²SCAN single point with independent-particle optics (10 atoms, 90 k-points, 1 k-point for the optics, 17 empty bands): 32 s on 4 vCPUs (Intel Xeon).", "Together these used 15 vCPU-minutes."]}}